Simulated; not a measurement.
{"formula": "NbVCrMn", "space_group": "F-43m", "property": "Bader charges", "method": {"name": "r²SCAN, with Bader's analysis of the density", "program": "our DFT code", "known_error": "In our tests on over 100 crystals, our DFT code's and VASP's mean charges of an element differed by 0.01 e in the median, and by about 0.3 e at most, in perchlorates, where our DFT code's match a calculation with all the electrons."}, "notes": ["A Bader charge is not an oxidation state: in a salt it's usually smaller, and in an alloy it also counts how the atoms share the space.", "Our own script averages the atoms' charges, and gives any maximum of the density on a bond between two like atoms of a non-metal or metalloid to those atoms.", "Electrons between the atoms, as in an electride, count as an atom's unless the density has a maximum there.", "The remaining notes are on the crystal's structure and ground state.", "r²SCAN puts the magnetic metals Cr, Fe and Co too low in energy beside many of their compounds, so one that has been made can seem unstable, most of all where that element is among its competing phases.", "r²SCAN can give a metal moments that are too large, or that the real one lacks, and can choose the wrong order."], "values": {"mean_charges_e": {"Nb": 0.43, "V": 0.64, "Cr": -0.3, "Mn": -0.77}, "mean_basin_volumes_Å3": {"Nb": 15.1, "V": 11.3, "Cr": 13.6, "Mn": 14.8}}, "structure": {"cell": {"a": 6.03}, "sites": [["Nb", "4a", 0, 0, 0], ["V", "4b", 0.5, 0.5, 0.5], ["Cr", "4c", 0.25, 0.25, 0.25], ["Mn", "4d", 0.75, 0.75, 0.75]], "relaxed_in": "r²SCAN", "starting_structure": "a calculated one from the Alexandria database"}, "ground_state": {"method": "r²SCAN", "program": "our DFT code", "energy_above_hull_meV_per_atom": 127, "magnetic_order": "ferrimagnetic"}, "run_times": {"this_property": ["Our DFT code, r²SCAN single point with Bader charges (4 atoms, 16×16×16 k-mesh, spin-polarised): 68 s on 4 vCPUs (AMD EPYC)."]}}